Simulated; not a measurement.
{"fragment": "Rh(chd)", "formula": "RhC6H8", "abbreviations": {"chd": "1,3-cyclohexadiene, C6H8"}, "face": "Rh(100)", "about": "Part of a network of reactions for the thermal atomic layer deposition of Rh on itself. The slab was cut from the crystal at rev-vdW-DF2's lattice (a = 3.811 Å), and is 7.6 Å thick, with its lowest 60% of atoms held. In rev-vdW-DF2 its surface energy is 14% above that of the lowest face that was tried, (111). In rev-vdW-DF2's tests of this slab with Cl, CO and an adatom, a finer k-mesh than the energies' moved an energy of adsorption by up to 0.01 eV (0.6%), a wider cell (where the site was the same) by 0.007 eV (0.4%), and more held layers by 0.02 eV (1.1%), where the percentages are of those energies' mean size.", "method": "Plane-wave PAW DFT. rev-vdW-DF2 made the structures and vibrations, from starts that learned potentials proposed, and r²SCAN+rVV10, optB88-vdW and RPBE are single points on those structures. optB88-vdW is close kin to rev-vdW-DF2, so their agreement shows little, and RPBE has no dispersion, so it binds large fragments too weakly. A star marks what is adsorbed. Each fragment is alone in its cell on a clean face, where a film that grows is crowded and rough. Energies are electronic, with no zero-point energy unless they say so. The slab is Rh80, with its lowest 48 atoms held, in a cell of 1.16 nm² by 25 Å, with a dipole correction. Its k-mesh is 2×2 shifted for structures and 3×3 for energies, which are extrapolated from a Gaussian smearing of 0.2 eV. Each energy had a search for lower electronic states. rev-vdW-DF2's also tested for a magnet, and the other methods have spin only where it found one. Free molecules and solids were relaxed in rev-vdW-DF2 too, in cells and meshes of their own, and each method has one cutoff for them and the slab. Atoms count as bonded within 1.22 times the sum of their covalent radii plus 0.1 Å, and hollows of different stacking aren't told apart. Wavenumbers are with the slab held still, so by the reduced mass the stretch of a bond to one of its atoms is too low, by up to about half where that atom is much the lighter.", "search": "The learned potential PET-MAD relaxed 112 starts, which were made by docking it at random sites. It then tried 96 changes to the lowest. Another learned potential relaxed 144 more starts. DFT relaxed 6 of the proposed structures. Its state came from none of those searches' starts, but from a second search or a saddle's descent.", "known_errors": ["Against 9 binding energies of H, O and small molecules on Ru, Rh and Ir, derived from measurements, the mean absolute error was 0.33 eV (29% of the mean size) in rev-vdW-DF2, 0.49 (43%) in r²SCAN+rVV10, 0.33 (29%) in optB88-vdW and 0.29 (25%) in RPBE. In rev-vdW-DF2, all of them were too strong. RPBE's error is mostly that of NH₃ and two alkanes, which it binds too weakly or not at all. In rev-vdW-DF2, 7 differences between them of over 0.2 eV (0.61 on average) were 25% off, and 100% had the right sign. So rev-vdW-DF2 missed our pass mark (0.2 eV and 25%, with differences under 50% off and 85% right in sign). Trends between faces are barely tested. No measured case had a halogen, a precursor or a large ligand, or was on Mo or a compound.", "In all 26 whole reactions that were checked against tabulated enthalpies (of metal halides, carbonyls and RuO₄), all four methods put the way from the gaseous precursor to the film too far uphill, by a mean 1.6 to 1.9 eV a molecule (47% to 57% of the mean size). Their spread doesn't show this error, and how it's shared among the steps is unknown.", "A random 75 early fragments were searched again, about three times as hard and from another seed. In rev-vdW-DF2 that found a state over 0.1 eV lower (3% of a mean formation energy) in 6 of them, by at most 0.8 eV. The larger ones among them had had about 50 to 65 starts on PET-MAD, where later ones have 112."], "first_starts_that_became_something_else_on_PET-MAD": {"Rh(cyclo[CCH2CH2CHCHCH])* + H*": 1}, "formation_energy_eV": {"reaction": "Rh(solid) + 6 CH4(g) → Rh(chd)* + 8 H2(g)", "rev-vdW-DF2": 4.8, "r²SCAN+rVV10": 5.24, "optB88-vdW": 4.79, "RPBE": 6.91, "range": "2.12 eV, 39% of their mean size (0.45 eV without RPBE)", "signs": "agree"}, "in_rev-vdW-DF2": {"bonded": "Rh to 4 Rh; C to 1 Rh (×2)", "bonds_to_the_slab_Å": {"Rh1–Rh(s)": [2.48, 2.57, 2.59, 2.66], "C4–Rh(s)": [2.18], "C6–Rh(s)": [2.15]}, "own_bonds_Å": {"Rh1–C2": 2.17, "C2–C4": 1.46, "C4–C6": 1.47, "C6–C8": 1.52, "C8–C11": 1.54, "Rh1–C14": 2.13, "C2–C14": 1.42, "C11–C14": 1.51}, "bader_charge_e": -0.03, "bader_charges_e": {"Rh1": 0.1, "C2": -0.08, "C4": -0.09, "C6": -0.1, "C8": 0.02, "C11": 0.05, "C14": -0.09}, "work_function_eV": {"clean": 5.37, "with_it": 4.41}, "d_band_centre_of_the_bonded_atoms_when_clean_eV": -1.69, "largest_move_of_a_slab_atom_Å": 0.18, "wavenumbers_cm-1": "63 92 107 139 155 162 193 219 332 370 401 498 508 548 687 741 794 810 855 868 898 911 954 998 1038 1085 1115 1153 1204 1256 1273 1310 1326 1343 1355 1401 1429 2505 2876 2886 2929 2966 2992 3003 3039", "poses_and_their_eV_above_it_on_the_structures_mesh": [["Rh to 4 Rh; C to 1 Rh (×2)", 0.0], ["Rh to 4 Rh; C to 1 Rh", 0.25], ["Rh to 4 Rh", 0.26], ["Rh to 4 Rh", 0.3]], "structure_Å": "Rh1 0.00 0.00 1.73; C2 -0.89 -1.64 2.84; H3 -0.07 -2.34 3.02; C4 -2.05 -2.15 2.11; H5 -2.13 -3.25 2.10; C6 -3.34 -1.45 2.13; H7 -4.17 -2.08 2.47; C8 -3.35 -0.04 2.69; H9 -3.07 0.70 1.88; H10 -4.36 0.23 3.03; C11 -2.32 0.21 3.82; H12 -2.23 1.29 3.99; H13 -2.72 -0.22 4.77; C14 -0.97 -0.43 3.58; H15 -0.24 -0.27 4.38; Rh(s) -1.25 1.27 0.02; Rh(s) -1.32 -1.56 0.14; Rh(s) 1.47 1.25 0.03; Rh(s) 1.44 -1.47 0.05; Rh(s) -3.96 -1.47 0.07"}, "run_times": ["a search for a fragment's poses with the learned potential PET-MAD (95 atoms): 695 s on 16 vCPUs (Intel Xeon).", "relaxations with a learned potential, and not DFT (95 atoms): 24 s on one shared H100.", "rev-vdW-DF2 relaxation of a slab, 7 runs (80 to 95 atoms): 67 to 1,268 s each on 16 vCPUs (AMD EPYC, Intel Xeon).", "rev-vdW-DF2 single point on a slab, with a search for lower electronic states, 3 runs (80 to 95 atoms): 36 to 682 s each on 16 vCPUs (AMD EPYC).", "r²SCAN+rVV10 single point on a slab, with a search for lower electronic states, 2 runs (80 to 95 atoms): 157 to 220 s each on 16 vCPUs (AMD EPYC).", "optB88-vdW single point on a slab, with a search for lower electronic states, 2 runs (80 to 95 atoms): 119 to 129 s each on 16 vCPUs (AMD EPYC, Intel Xeon).", "RPBE single point on a slab, with a search for lower electronic states, 2 runs (80 to 95 atoms): 77 to 153 s each on 16 vCPUs (Intel Xeon).", "rev-vdW-DF2 force constants of an adsorbate by finite differences in the DFT code, 3 runs (95 atoms): 684 to 904 s each on 16 vCPUs (AMD EPYC)."]}